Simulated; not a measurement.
{"material": "amorphous HfSiO₄", "defect": "interstitial Fe", "method": "These results are calculated by density functional theory, in the hybrid HSE06 unless a key names another functional. The film is modelled by 6 periodic cells, with no surface, which were chosen from 8 for a low energy, a wide gap and few dangling bonds. First the learned potential PET-MAD-S 1.6 quenched them from the melt at about 70 K/ps, with springs to keep hot anions from pairing. r²SCAN then aged each by keeping whichever of over 100 local disturbances lowered it, and r²SCAN+rVV10 relaxed it to zero stress. Plain r²SCAN then relaxed its atoms once more. Each site is a random hollow of a cell. The film only relaxes about the defect, and isn't melted or annealed with it, so an impurity that was there during growth may be bonded otherwise. The search can move the defect by a bond or more, and to another place at each charge. Our plane-wave PAW DFT code relaxed each charge at fixed volume and spin, first in r²SCAN (500 eV) from distorted starts and from the neighbouring charges' structures, and then in HSE06 (450 eV) from the best of those, at Γ. Spin–orbit coupling and zero-point motion are left out. Charged cells have Kumagai and Oba's correction, and vertical levels that of Gake et al., both in our own code, with the film's dielectric constants from perturbation theory in r²SCAN, at Γ in one to three of its cells.", "known_error": "In our tests, mostly on vacancies, H and main-group guests in oxides and nitrides, a site's thermodynamic level in HSE06 moved by 0.05 eV in VASP at the same structures (root mean square), by 0.2 in a cell four times as large, and by 0.2 with 60% more starts, which moved a mean of six sites by 0.1. Most hardly moved, and a few by 1 eV or more. Those starts moved HSE06's vertical levels by 0.4 eV, and formation energies in both HSE06 and r²SCAN by 0.2, apart from two sites in Si₃N₄. Where we compared them, HSE06's gaps of such cells lay from about 1.5 eV under measured ones (SiO₂ and AlN) to about 1 over (Nb₂O₅), so whether a level near an edge is in a real film's gap isn't settled.", "check_against_measurements": "In HSE06, eleven vertical levels in amorphous oxides were 0.9 eV from measured absorption, photoemission and detrapping energies (root mean square), which misses our bar of 0.6, though an absorption also has the attraction that these leave out. The error in a change was 1.2 eV, against 2.1 for predicting none. HSE06's thermodynamic levels in two silicate glasses failed against redox potentials in melts: under 80% of pairs were in order, and changes were worse than predicting none. A melt compensates each charge and these cells don't, and the errors follow the defect's charge, by about 1 eV for each unit.", "definitions": "A level is the Fermi level at which two relaxed charges are equal in energy, whatever barrier lies between them. A vertical level keeps the atoms of its first charge, and has no attraction between electron and hole. Each method's edges are its own highest filled and lowest empty levels of the same cell with nothing added. They can be tail states, and they and the film's own traps can lie on the miscoordinated atoms that a fast quench leaves. U is the level at which a charge gains an electron less that at which it loses one. It is given only at sites where every carrier is on or beside the defect, and the spin on the Fe changes in both steps with no bond between anions made or broken, so its mean needn't be the difference of the mean levels. A carrier counts as spread if under about half of it lies in a sphere of 15 atoms' volume. So small a cell can't hold a shallow, hydrogen-like state. A state with no unpaired electron is spin-restricted. Each method has its own state of each charge, which is the lowest that it found, except that one with a spread carrier has to be 0.7 eV lower to count, and one with a carrier trapped elsewhere 0.5 eV. Charges that weren't tried can be lower, as the film itself can trap further carriers. A bond is any contact within 0.45 Å of the covalent radii's sum that no third atom bridges at over 80°. Formation energies have the Fermi level at the method's own valence edge, and exchange atoms with bcc Fe. They leave out what the glass itself gained, where undoing the defect shows a gain. If the Fe held all the change, its formal valence would be the charge. An atom's spin or share is that in its Voronoi cell.", "charges_tried": ["+3", "+2", "+1", "0"], "charges_left_out_as_too_large_for_the_cell": ["+4"], "site": "5 of 6", "place_angstrom": [0.76, 6.26, 2.01], "the_host_cells_atoms_by_number_of_bonds_in_r2scan": {"Hf": {"5": 5, "6": 9, "7": 4}, "O": {"2": 40, "3": 29, "4": 3}, "Si": {"4": 18}}, "structure_before_relaxing_made_from_the_r2scan_host": {"lattice_angstrom": [[11.917, 0.089, -0.048], [0.1, 10.959, -0.023], [-0.044, -0.022, 11.707]], "positions_angstrom": {"Hf1": [8.77, 1.28, 11.3], "Hf2": [3.52, 7.93, 1.06], "Hf3": [5.63, 10.28, 0.23], "Hf4": [7.26, 10.35, 9.0], "Hf5": [11.68, 1.98, 4.82], "Hf6": [3.83, 9.63, 4.35], "Hf7": [6.43, 8.06, 6.2], "Hf8": [4.87, 8.41, 9.19], "Hf9": [7.52, 6.52, 8.94], "Hf10": [10.15, 3.34, 2.2], "Hf11": [7.11, 8.44, 2.9], "Hf12": [7.24, 3.29, 9.19], "Hf13": [11.33, 5.19, 5.19], "Hf14": [0.29, 3.2, 10.49], "Hf15": [1.76, 10.79, 9.39], "Hf16": [8.92, 8.49, 11.28], "Hf17": [0.06, 0.48, 0.44], "Hf18": [10.35, 4.05, 7.98], "O19": [3.36, 3.97, 8.41], "O20": [3.06, 6.53, 9.05], "O21": [10.43, 0.71, 10.25], "O22": [10.52, 1.32, 3.08], "O23": [12.01, 10.23, 8.63], "O24": [5.75, 6.94, 8.07], "O25": [9.33, 9.65, 9.22], "O26": [10.73, 4.71, 10.14], "O27": [1.11, 6.04, 4.98], "O28": [8.04, 8.33, 4.79], "O29": [8.25, 10.84, 2.82], "O30": [1.53, 7.56, 7.08], "O31": [10.36, 8.79, 5.96], "O32": [9.82, 6.41, 4.9], "O33": [5.85, 2.89, 10.71], "O34": [8.52, 4.91, 8.46], "O35": [10.9, 3.3, 6.06], "O36": [6.68, 6.6, 2.67], "O37": [0.69, 7.6, 9.62], "O38": [2.1, 0.93, 7.92], "O39": [6.04, 6.36, 5.38], "O40": [10.88, 8.17, 11.49], "O41": [10.05, 0.55, 7.5], "O42": [5.52, 9.01, 1.8], "O43": [1.62, 1.9, 5.44], "O44": [7.21, 8.32, 9.88], "O45": [6.12, 0.85, 1.35], "O46": [4.07, 4.96, 10.86], "O47": [11.17, 2.48, 0.46], "O48": [8.79, 6.39, 10.75], "O49": [5.72, 9.12, 4.58], "O50": [7.51, 0.25, 7.24], "O51": [1.34, 0.48, 1.91], "O52": [11.59, 3.72, 3.56], "O53": [8.39, 8.41, 1.4], "O54": [8.7, 1.75, 5.4], "O55": [8.72, 2.66, 7.79], "O56": [5.89, 9.38, 7.68], "O57": [8.45, 2.06, 1.49], "O58": [3.17, 10.62, 5.87], "O59": [5.26, 4.59, 3.55], "O60": [1.71, 7.49, 0.34], "O61": [3.64, 10.64, 0.53], "O62": [10.53, 9.63, 3.43], "O63": [11.61, 11.06, 5.31], "O64": [3.98, 2.03, 6.62], "O65": [7.8, 10.4, 11.31], "O66": [11.17, 5.58, 7.12], "O67": [5.84, 3.29, 7.88], "O68": [8.3, 7.44, 7.07], "O69": [1.64, 4.57, 10.28], "O70": [4.63, 8.21, 11.17], "O71": [11.74, 2.81, 8.69], "O72": [3.7, 0.37, 3.22], "O73": [0.91, 9.76, 11.18], "O74": [3.19, 7.84, 5.03], "O75": [5.96, 4.7, 0.99], "O76": [5.39, 10.35, 9.91], "O77": [4.39, 4.5, 6.05], "O78": [10.21, 10.81, 1.0], "O79": [7.63, 1.3, 9.68], "O80": [8.87, 3.71, 3.67], "O81": [2.84, 9.01, 8.9], "O82": [6.82, 2.05, 3.62], "O83": [2.78, 9.19, 2.49], "O84": [6.51, 5.19, 10.09], "O85": [8.66, 3.46, 10.85], "O86": [9.91, 4.9, 1.0], "O87": [6.94, 3.88, 5.46], "O88": [0.75, 8.63, 4.77], "O89": [1.23, 1.33, 10.74], "O90": [4.13, 6.35, 1.94], "Si91": [8.7, 1.27, 6.96], "Si92": [7.29, 1.24, 2.34], "Si93": [7.84, 2.89, 4.58], "Si94": [0.51, 8.15, 11.15], "Si95": [2.66, 1.13, 6.41], "Si96": [5.55, 4.38, 11.16], "Si97": [5.65, 4.84, 5.11], "Si98": [10.5, 10.73, 8.84], "Si99": [9.23, 7.66, 5.71], "Si100": [9.9, 10.86, 2.62], "Si101": [9.46, 4.92, 11.15], "Si102": [11.31, 9.56, 4.89], "Si103": [1.93, 7.63, 8.61], "Si104": [4.38, 3.44, 7.26], "Si105": [5.5, 5.56, 2.29], "Si106": [2.92, 10.8, 1.99], "Si107": [3.04, 4.97, 9.63], "Si108": [1.69, 7.47, 5.45], "Fe109": [0.76, 6.26, 2.01]}}, "gap_in_hse06_ev": 5.92, "gap_in_r2scan_ev": 4.71, "levels": [{"charges": "+3/+2", "above_valence_edge_in_hse06_ev": 0.32, "below_conduction_edge_in_hse06_ev": 5.6, "above_valence_edge_in_r2scan_ev": -0.06}, {"charges": "+2/+1", "above_valence_edge_in_hse06_ev": 3.52, "below_conduction_edge_in_hse06_ev": 2.4, "above_valence_edge_in_r2scan_ev": 2.36}, {"charges": "+1/0", "above_valence_edge_in_hse06_ev": 5.03, "below_conduction_edge_in_hse06_ev": 0.89, "above_valence_edge_in_r2scan_ev": 3.9}], "vertical_levels": [{"from_charge": "+3", "to_charge": "+2", "above_valence_edge_in_hse06_ev": 1.71, "below_conduction_edge_in_hse06_ev": 4.21}, {"from_charge": "+2", "to_charge": "+3", "above_valence_edge_in_hse06_ev": -1.01, "below_conduction_edge_in_hse06_ev": 6.93, "notes_on_hse06": ["Here it lies within the valence band."]}, {"from_charge": "+2", "to_charge": "+1", "above_valence_edge_in_hse06_ev": 5.05, "below_conduction_edge_in_hse06_ev": 0.87}, {"from_charge": "+1", "to_charge": "+2", "above_valence_edge_in_hse06_ev": 2.05, "below_conduction_edge_in_hse06_ev": 3.87}, {"from_charge": "0", "to_charge": "+1", "above_valence_edge_in_hse06_ev": 2.77, "below_conduction_edge_in_hse06_ev": 3.15}], "u_by_charge_in_hse06_ev": {"+2": 3.2, "+1": 1.51}, "states_in_hse06": [{"charge": "+3", "unpaired_electrons": 5, "carriers": "on or beside the defect", "lowest_of_the_charges_tried_at_fermi_levels": "below 0.32 eV", "formation_energy_in_r2scan_ev": -3.05, "correction_included_in_hse06_ev": 2.36, "bonds_of_the_added_Fe": "O at 1.93, O at 2.03, O at 2.05, O at 2.16, O at 2.22 Å", "atoms_with_most_spin": [{"atom": "Fe109", "spin": 4.29}, {"atom": "O74", "spin": 0.18, "from_the_added_atom_angstrom": 1.9, "bonds": "Si at 1.65, Fe at 1.93, Hf at 2.22 Å"}, {"atom": "O90", "spin": 0.13, "from_the_added_atom_angstrom": 2.0, "bonds": "Si at 1.69, Fe at 2.05, Hf at 2.12 Å"}, {"atom": "O27", "spin": 0.13, "from_the_added_atom_angstrom": 2.0, "bonds": "Si at 1.67, Fe at 2.03, Hf at 2.23 Å"}], "other_minima": [{"uncorrected_energy_over_this_in_hse06_ev": 0.27, "unpaired_electrons": 5}], "unpaired_electrons_tried_in_either_method": [1, 3, 5], "starts": {"HSE06": 2, "r²SCAN": 21}, "largest_force_ev_per_angstrom": 0.045, "relaxed_positions_of_atoms_that_moved_over_0.15_angstrom": {"Hf2": [3.51, 8.1, 1.09], "Hf6": [4.0, 9.83, 4.29], "Hf13": [11.55, 5.12, 5.24], "O27": [1.62, 5.99, 4.98], "O28": [8.02, 8.03, 4.78], "O32": [10.02, 6.32, 5.04], "O39": [5.53, 6.41, 5.29], "O59": [4.99, 4.66, 3.62], "O61": [3.65, 10.37, 0.57], "O66": [11.5, 5.48, 7.13], "O72": [3.81, 0.47, 3.12], "O75": [5.67, 4.75, 1.0], "O77": [4.3, 4.41, 5.97], "O83": [2.78, 9.28, 2.64], "O87": [7.01, 4.02, 5.38], "O88": [0.58, 8.43, 4.73], "O90": [3.99, 6.5, 2.4], "Fe109": [3.55, 6.09, 4.35]}}, {"charge": "+2", "unpaired_electrons": 4, "carriers": "on or beside the defect", "lowest_of_the_charges_tried_at_fermi_levels": "above 0.32 eV and below 3.52 eV", "formation_energy_in_r2scan_ev": -3.11, "correction_included_in_hse06_ev": 1.21, "bonds_of_the_added_Fe": "O at 2.05, O at 2.12, O at 2.14, O at 2.17 Å", "atoms_with_most_spin": [{"atom": "Fe109", "spin": 3.76}], "other_minima": [{"uncorrected_energy_over_this_in_hse06_ev": 0.11, "unpaired_electrons": 4}], "unpaired_electrons_tried_in_either_method": [0, 2, 4], "starts": {"HSE06": 2, "r²SCAN": 19}, "largest_force_ev_per_angstrom": 0.045, "relaxed_positions_of_atoms_that_moved_over_0.15_angstrom": {"O27": [1.36, 5.96, 4.95], "O59": [5.01, 4.73, 3.64], "O61": [3.65, 10.4, 0.56], "O66": [11.32, 5.53, 7.1], "O74": [3.16, 7.73, 4.92], "O75": [5.78, 4.7, 1.03], "O90": [4.0, 6.42, 2.17], "Fe109": [3.2, 5.76, 4.08]}}, {"charge": "+1", "unpaired_electrons": 3, "carriers": "on or beside the defect", "lowest_of_the_charges_tried_at_fermi_levels": "above 3.52 eV and below 5.03 eV", "formation_energy_in_r2scan_ev": -0.75, "correction_included_in_hse06_ev": 0.42, "bonds_of_the_added_Fe": "O at 2.01, O at 2.02, O at 2.23 Å", "atoms_with_most_spin": [{"atom": "Fe109", "spin": 3.11}], "other_minima": [{"uncorrected_energy_over_this_in_hse06_ev": 0.27, "unpaired_electrons": 3}, {"uncorrected_energy_over_this_in_hse06_ev": 0.66, "unpaired_electrons": 3}], "unpaired_electrons_tried_in_either_method": [1, 3, 5], "starts": {"HSE06": 3, "r²SCAN": 22}, "largest_force_ev_per_angstrom": 0.034, "relaxed_positions_of_atoms_that_moved_over_0.15_angstrom": {"O27": [1.35, 5.88, 5.03], "O32": [9.96, 6.46, 4.97], "O39": [5.88, 6.34, 5.43], "O43": [1.8, 2.11, 5.4], "O59": [5.07, 4.6, 3.55], "O63": [11.84, 11.02, 5.26], "O64": [4.06, 1.99, 6.78], "O67": [5.88, 3.51, 7.85], "O77": [4.25, 4.39, 5.98], "O88": [0.62, 8.4, 4.77], "Fe109": [2.21, 4.07, 5.13]}}, {"charge": "0", "unpaired_electrons": 4, "carriers": "on or beside the defect", "lowest_of_the_charges_tried_at_fermi_levels": "above 5.03 eV", "formation_energy_in_r2scan_ev": 3.15, "bonds_of_the_added_Fe": "O at 2.22, O at 2.28 Å", "atoms_with_most_spin": [{"atom": "Fe109", "spin": 3.85}], "other_minima": [{"uncorrected_energy_over_this_in_hse06_ev": 0.04, "unpaired_electrons": 2}], "unpaired_electrons_tried_in_either_method": [0, 2, 4], "starts": {"HSE06": 2, "r²SCAN": 33}, "largest_force_ev_per_angstrom": 0.023, "relaxed_positions_of_atoms_that_moved_over_0.15_angstrom": {"Hf14": [0.29, 3.24, 10.66], "O47": [10.96, 2.35, 0.39], "Fe109": [1.57, 5.14, 0.73]}}]}